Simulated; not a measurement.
{"step": "N–H + H′₂ → N–H′ + HH′", "site": "a dangling bond on N, backed by three Ga", "place": "0.8 Å into the GaN from interface 2, the N face, (000-1), of GaN under Si₃N₄", "stack": "Si₃N₄ on the polar faces of GaN", "series": ["the step X–H + H′₂ → X–H′ + HH′ (X is the site's own atom), at the dangling bonds in a stack of Si₃N₄ on the polar faces of GaN", "X–H + H′₂ → X–H′ + HH′ (X is the site's own atom), at the dangling bond that H162 leaves in a stack of Si₃N₄ on the polar faces of Al₀.₂₅Ga₀.₇₅N, and in stacks of the same bonding, by the channel's share of Al"], "model": "The clean cell has 292 atoms and is 11.5 × 11.5 Å in the plane. It repeats 12 Å of GaN and 11 Å of amorphous Si₃N₄, with no vacuum. In the plane the GaN has r²SCAN's lattice constant (a = 3.184 Å). The film is one small network of about 3.0 g/cm³, which stands in for the glass. 10% of its atoms are H, which its band edges and permittivity leave out. Interface 1 has 13 Ga–N bonds to the film. Interface 2 has seven N–Si bonds to the film, with three threefold N atoms left unbonded to it. Both faces' bonding was chosen by counting electrons, to fill every bond and to offset the crystal's polarisation. In r²SCAN the highest filled level, which lies mostly on N in the film, is 0.4 eV over the channel's valence edge. The cell has one twofold N atom, five fourfold N atoms and one fivefold Si atom. The cell is one of 48 networks that were annealed by switching bonds under a model of springs, with 21 H atoms on chosen sorts of site. The learned potential PET-MAD relaxed the lowest, and r²SCAN chose among eight for a low energy, a clean gap, a small field in the channel and a usual density. The cell was aged until 47 anneals and pushes with PET-MAD proposed nothing that r²SCAN put 0.01 eV lower. r²SCAN then relaxed its atoms and its period. A real interface has many local structures, and this is only one.", "method": "Plane-wave PAW DFT in our DFT code, with waves that fade out about a cutoff of 510 eV and end at 561, the one k-point (¼, ¼, ¼) and 0.01 eV of Gaussian smearing. A model of springs sketched routes for this step, with its possible partners and the sides from which they meet. PET-MAD and another learned potential followed those, and proposed 1 route. The meta-GGA r²SCAN took a single point at each one's top, and relaxed the ends of each, with all atoms free in a fixed lattice. It ran a climbing-image nudged elastic band of five inner images on 1 of them. The screened hybrid HSE06 then relaxed that route's ends and band again. The values in the double range-separated hybrid HISS are single points on HSE06's structures. The values in r²SCAN+rVV10 and the GGA RPBE are single points on r²SCAN's structures. The periodic images of each stage's fitted dipole are removed by this study's own model of layered dielectrics. Every functional's start, top and end were solved with a search for lower electronic states. This is one step at one site of one model, and another mechanism can be lower. The energies have no vibrations, tunnelling or temperature.", "known_errors": "Against 10 measured activation energies of H₂'s reaction with dangling bonds and of the H's loss, with zero-point terms, HSE06 was 0.35 eV off on average (16% of their size). That missed our marks, but beat predicting no change between like cases. The others' mean misses were: HISS 0.36 eV (17%), r²SCAN 0.39 eV (18%). At the Si and Ge of a channel, its barriers counted from H₂ in the gas were on average 0.33 eV too low (21%), and its energies to free an H atom 0.48 eV too high (18%). Some of the measured barriers count from H₂ dissolved in the oxide, which could move that first error by 0.1 eV (6%) either way. Those are all in Si, SiGe, SiC or SiO₂, and no other material's, passivant's or step's energy was checked. In 162 cases drawn at random, a wider search from another seed found a top over 0.1 eV lower in r²SCAN for 11, by up to 1.05 eV (65% of its barrier). In 124 cases, VASP's r²SCAN barrier on the same structures differed by 0.01 eV on average (0.9%).", "notes": ["In HSE06 and r²SCAN the program warned that an end may lie above its minimum, which would make the barrier from it too low.", "In HSE06 the path from the end has to climb at least 1.23 eV out of a well past the top, which is more than its barrier. So no rate is given that way.", "In HSE06 the path passes a well of at least 1.23 eV, so it is more than one step, and only one of its tops was climbed.", "In HSE06 the path dips at least 0.69 eV under its start on that side of the top, so the barrier from that dip is higher.", "In r²SCAN the path from the end has to climb at least 1.14 eV out of a well past the top, which is more than its barrier. So no rate is given that way.", "In r²SCAN the path passes a well of at least 1.14 eV, so it is more than one step, and only one of its tops was climbed.", "In r²SCAN the path dips at least 0.62 eV under its start on that side of the top, so the barrier from that dip is higher."], "conventions": "The reaction energy is the end's less the start's. Each is this route's own local minimum, with the reactants or the products side by side, and their lowest form can lie well under it. Atoms keep their numbers in the clean stack, but for added ones and the site's own H, which follow those, and z runs across the layers. Each near atom is given in one periodic image, so a bond may cross the cell's edge. An IAO charge is an atom's charge in our DFT code's intrinsic atomic orbitals.", "bonds_in_HSE06": {"broken": ["N15–H293", "H294–H295"], "formed": ["N15–H294", "H293–H295"]}, "barrier_eV": {"HSE06": 0.86, "HISS": 1.06, "r²SCAN": 0.79, "r²SCAN+rVV10": 0.78, "RPBE": 0.6}, "reverse_barrier_eV": {"HSE06": 0.86, "HISS": 1.06, "r²SCAN": 0.79, "r²SCAN+rVV10": 0.78, "RPBE": 0.6}, "reaction_energy_eV": {"HSE06": 0.0, "HISS": 0.0, "r²SCAN": 0.0, "r²SCAN+rVV10": 0.0, "RPBE": 0.0}, "eV over the neutral passivated site alone and H₂ in the gas": {"start": {"HSE06": 0.43, "HISS": 0.34, "r²SCAN": 0.37, "r²SCAN+rVV10": 0.26, "RPBE": 0.83}, "top": {"HSE06": 1.29, "HISS": 1.4, "r²SCAN": 1.17, "r²SCAN+rVV10": 1.03, "RPBE": 1.43}, "end": {"HSE06": 0.43, "HISS": 0.34, "r²SCAN": 0.37, "r²SCAN+rVV10": 0.26, "RPBE": 0.83}}, "agreement_of_the_functionals": {"spread_of_the_barrier": "0.46 eV, or 53% of HSE06's barrier", "all_give_the_reaction_energy_one_sign": true}, "paths": {"HSE06": {"distance_along_it_angstrom": [0.0, 1.75, 4.19, 5.81, 7.47, 9.43, 10.63], "uncorrected_energy_eV": [0.0, 0.16, 0.53, -0.69, 0.33, 0.86, 0.0], "lengths_angstrom": {"N15–H293": [1.02, 1.02, 1.02, 1.02, 2.08, 2.83, 2.82], "N15–H294": [2.88, 2.51, 2.57, 2.27, 2.17, 1.37, 1.02], "H293–H295": [2.22, 2.12, 1.73, 1.72, 0.75, 0.75, 0.76], "H294–H295": [0.76, 0.75, 0.83, 2.64, 3.05, 3.34, 2.48]}}, "r²SCAN": {"distance_along_it_angstrom": [0.0, 1.74, 4.12, 5.81, 7.38, 9.34, 10.5], "uncorrected_energy_eV": [0.0, 0.16, 0.52, -0.62, 0.33, 0.8, 0.0], "lengths_angstrom": {"N15–H293": [1.02, 1.02, 1.02, 1.03, 2.01, 2.81, 2.81], "N15–H294": [2.87, 2.51, 2.57, 2.25, 2.17, 1.37, 1.02], "H293–H295": [2.21, 2.12, 1.76, 1.74, 0.75, 0.75, 0.76], "H294–H295": [0.76, 0.75, 0.82, 2.69, 2.95, 3.33, 2.47]}}}, "hydrogen's_vibrations_in_r²SCAN": {"moving_atoms_with_all_others_held": ["H293", "H294", "H295"], "harmonic_modes_per_cm": {"start": [323, 352, 657, 724, 816, 856, 1027, 3296, 4093], "top": ["1500i", 327, 359, 615, 731, 830, 1276, 1430, 4131], "end": [325, 353, 660, 724, 819, 857, 1028, 3295, 4091]}, "zero_point_energy_to_add_eV": {"barrier": {"H": -0.152, "D": -0.107}, "reverse_barrier": {"H": -0.152, "D": -0.108}, "reaction_energy": {"H": 0.0, "D": 0.0}}}, "electrons_in_HSE06": {"gap of GaN, eV": 3.21, "start": {"iao_charges": {"H293": 0.31, "H294": 0.06, "H295": -0.07, "N15": -0.83}}, "top": {"iao_charges": {"H293": -0.05, "H294": 0.29, "H295": 0.06, "N15": -0.88}}, "end": {"iao_charges": {"H293": -0.07, "H294": 0.31, "H295": 0.06, "N15": -0.83}}}, "ends_in_HSE06": {"start": [{"atom": "H293", "bonds_angstrom": {"N15": 1.02}}, {"atom": "H294", "bonds_angstrom": {"H295": 0.757}}, {"atom": "H295", "bonds_angstrom": {"H294": 0.757}}, {"atom": "N15", "bonds_angstrom": {"H293": 1.02, "Ga29": 1.921, "Ga30": 1.939, "Ga22": 1.959}, "bond_angles_degrees": [103.8, 105.3, 109.8, 110.9, 111.2, 115.4]}], "end": [{"atom": "H293", "bonds_angstrom": {"H295": 0.757}}, {"atom": "H294", "bonds_angstrom": {"N15": 1.02}}, {"atom": "H295", "bonds_angstrom": {"H293": 0.757}}, {"atom": "N15", "bonds_angstrom": {"H294": 1.02, "Ga29": 1.921, "Ga30": 1.939, "Ga22": 1.959}, "bond_angles_degrees": [103.8, 105.3, 109.8, 111.0, 111.1, 115.4]}]}, "near_atoms_in_HSE06_angstrom": {"start": {"H295": [-0.29, -0.61, -0.35], "H293": [-2.11, -1.3, 0.71], "N1": [0.11, 0.98, 1.84], "H172": [-1.23, -0.02, -2.02], "Ga22": [-0.29, -0.75, 2.36], "H164": [1.07, -2.05, 0.75], "Si216": [0.88, -0.65, -2.48], "N171": [-0.86, -0.81, -2.56], "N256": [2.31, -0.82, -1.38], "N292": [0.86, 1.08, -2.52], "N6": [1.03, -2.07, 1.77], "H176": [-0.72, -2.5, -1.56], "N15": [-2.07, -1.29, 1.73], "Si187": [-0.15, 2.36, -1.98], "N251": [-1.77, 1.69, -1.89], "H294": [-0.1, 0.0, 0.07], "N175": [-0.15, -3.34, -1.49], "Ga30": [-3.38, 0.04, 2.24], "N173": [-4.12, -1.97, -0.7], "Ga29": [-2.48, -3.09, 2.27], "N45": [-3.39, 0.01, 4.22], "H174": [-4.35, -3.41, 0.83], "N44": [-2.5, -3.08, 4.23]}, "top, those over 0.1 Å from the start": {"H295": [0.0, 0.0, 0.0], "H293": [-0.21, -0.63, -0.37], "Ga22": [-0.44, -0.79, 2.21], "N15": [-2.22, -1.34, 1.5], "H294": [-2.94, -1.55, 0.35], "N173": [-3.9, -1.84, -0.63], "H174": [-4.4, -3.52, 0.83]}, "end, those over 0.1 Å from the start": {"H295": [-0.1, 0.0, 0.06], "H293": [-0.28, -0.61, -0.34], "H294": [-2.11, -1.3, 0.71]}}, "run_times": ["r²SCAN relaxation in our DFT code (292 atoms): 60 s on 16 vCPUs (AMD EPYC).", "r²SCAN single point with a search for lower states in our DFT code, 4 runs (292 to 294 atoms): 124 to 610 s each on 16 vCPUs (AMD EPYC, Intel Xeon).", "sketches of the reaction's routes from a model of springs: 2 s on 2 vCPUs (Intel Xeon).", "searches for saddles and their ends with a learned potential, and not DFT (294 atoms): 127 s on one shared H100.", "search of the reaction's routes with the learned potential PET-MAD (294 atoms): 1,317 s on 16 vCPUs (AMD EPYC).", "r²SCAN single point in our DFT code (294 atoms): 49 s on 16 vCPUs (AMD EPYC).", "r²SCAN relaxation of a reaction's end in our DFT code, 4 runs (294 atoms): 147 to 352 s each on 16 vCPUs (AMD EPYC 9755, Intel Xeon, Intel Xeon 6975P-C).", "r²SCAN elastic band in our DFT code (294 atoms): 3,964 s on 16 vCPUs (Intel Xeon).", "HSE06 relaxation in our DFT code (292 atoms): 520 s on 16 vCPUs (AMD EPYC).", "HSE06 single point with a search for lower states in our DFT code (292 atoms): 599 s on 32 vCPUs (AMD EPYC).", "HSE06 relaxation of a reaction's end in our DFT code, 2 runs (294 atoms): 395 to 1,186 s each on 16 vCPUs (AMD EPYC, Intel Xeon).", "HSE06 elastic band in our DFT code (294 atoms): 6,295 s on 32 vCPUs (AMD EPYC 9755).", "HSE06 single point with a search for lower states in our DFT code, 3 runs (294 atoms): 39 to 44 s each on one H100.", "HISS single point with a search for lower states in our DFT code, 3 runs (294 atoms): 52 to 58 s each on one H100.", "HISS single point with a search for lower states in our DFT code (292 atoms): 620 s on 32 vCPUs (AMD EPYC).", "RPBE single point with a search for lower states in our DFT code, 4 runs (292 to 294 atoms): 100 to 529 s each on 16 vCPUs (AMD EPYC, Intel Xeon).", "r²SCAN+rVV10 single point with a search for lower states in our DFT code, 4 runs (292 to 294 atoms): 141 to 467 s each on 16 vCPUs (AMD EPYC, Intel Xeon).", "r²SCAN displacements of hydrogen in our DFT code, 3 runs (294 atoms): 838 to 1,269 s each on 16 vCPUs (Intel Xeon)."]}